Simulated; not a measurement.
{"formula": "NpSeI", "space_group": "Pmmn", "property": "band gap", "method": {"name": "HSE06, without phonons or spin–orbit coupling", "program": "dft", "known_error": "We have no test on such magnets, and in our tests on four magnetic dioxides of actinides HSE06 missed the measured gap by 0.3 eV on average."}, "notes": ["Whether the gap is direct is judged in the zone of the magnetic cell, which is twice as large as the crystal's primitive cell and folds its bands.", "Spin–orbit coupling, which is left out, splits a partly filled f shell, and may change this gap markedly.", "The remaining notes are on the crystal's structure and ground state.", "A partly filled 5f shell has several states in r²SCAN, and a calculation can end in one that is up to 0.1 eV per atom above the lowest, with another gap and another ranking of the magnetic orders.", "The ground state's moments on neptunium are the spins alone, without the orbital moments that spin–orbit coupling brings. The real moments on neptunium, and their order, may be quite different, or they may vanish.", "r²SCAN puts the filled 5f levels of neptunium too high and the empty ones too low, so the real gap may be much wider than r²SCAN's.", "r²SCAN+rVV10 can choose the wrong magnetic order, or give one to a crystal that really has none."], "caution": "The crystal's structure or ground state is in some doubt; see the notes after the results.", "structure": {"origin_choice": 2, "cell": {"a": 4.443, "b": 5.764, "c": 8.828}, "sites": [["Np", "2a", 0.25, 0.25, 0.1361], ["Se", "2b", 0.25, 0.75, 0.0842], ["I", "2b", 0.25, 0.75, 0.6159]], "relaxed_in": "r²SCAN+rVV10", "starting_structure": "a calculated one from the Alexandria database"}, "values": {"band_gap_eV": 2.26, "gap_type": "direct", "least_direct_gap_eV": 2.26, "band_gap_with_spin_orbit_eV": null}, "ground_state": {"method": "r²SCAN+rVV10", "program": "dft", "energy_above_hull_meV_per_atom": 40, "band_gap_eV": 1.26, "band_gap_with_spin_orbit_eV": 0.96, "magnetic_order": "antiferromagnetic", "kind_of_order_is_decided_in_this_method": false}, "notes_on_the_results": {"notes": ["HSE06 with spin–orbit coupling isn't set up here for magnets. The change that the coupling makes in r²SCAN+rVV10 would leave a gap of 1.96 eV, but what it does to this partly filled shell there needn't hold in HSE06.", "The remaining notes are on the crystal's structure and ground state.", "Its orders lie further apart than couplings of spins could put them, mostly by their fillings of the 5f orbitals, so the order is in doubt."]}, "run_times": {"this_property": ["HSE06 single point with band energies, 2 runs (12 atoms, 18 k-points, bands at 8 k-points, spin-polarised): 6.8 to 9.7 min each on 16 vCPUs.", "PBEsol+U single point, 2 runs (12 atoms, 8 k-points, spin-polarised): 38 to 81 s each on 4 vCPUs (Intel Xeon).", "PBEsol+U search for the lowest filling of the orbitals (12 atoms, 8 k-points, spin-polarised, light settings): 2.9 min on 4 vCPUs (Intel Xeon).", "Together these used 4.7 vCPU-hours."]}}